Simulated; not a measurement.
{"formula": "Mg2InGa6", "space_group": "Immm", "property": "electric field gradients and quadrupole couplings", "method": {"name": "r²SCAN", "program": "dft", "known_error": "In our tests on 74 crystals, 83 quadrupole couplings of various elements lay typically 10% from the measured ones, and within 25% four times in five, though small ones can be far off."}, "notes": ["The gradients are for atoms at rest. Vzz is the tensor's principal value of largest size. A coupling is the size of eQVzz/h, for the isotope's tabulated quadrupole moment Q (Stone, IAEA, INDC(NDS)-0833, 2021). A site's number counts its element's sites in the structure's order.", "Spin–orbit coupling is left out, which can move the gradients at and beside In. In our tests it moved some heavy elements' by next to nothing, and Bi's in Bi₂Se₃ by over half."], "caution": "Some of these results are doubtful; see the notes after them.", "values": {"sites": {"Mg": {"Vzz_1e21_V_per_m2": -1.02, "asymmetry": 0.19, "isotope": "25Mg", "quadrupole_coupling_size_MHz": 4.9, "highest_NQR_line_MHz": 1.46}, "In": {"Vzz_1e21_V_per_m2": 7.26, "asymmetry": 0.75, "isotope": "115In", "quadrupole_coupling_size_MHz": 136, "highest_NQR_line_MHz": 21.5}, "Ga1": {"Vzz_1e21_V_per_m2": -5.45, "asymmetry": 0.31, "Vzz_axis": "along c", "isotope": "69Ga", "quadrupole_coupling_size_MHz": 22.5, "highest_NQR_line_MHz": 11.5}, "Ga2": {"Vzz_1e21_V_per_m2": -4.71, "asymmetry": 0.87, "Vzz_axis": "towards a neighbouring Mg", "isotope": "69Ga", "quadrupole_coupling_size_MHz": 19.5, "highest_NQR_line_MHz": 10.9}}}, "structure": {"cell": {"a": 4.06, "b": 7.053, "c": 12.506}, "sites": [["Mg", "4i", 0, 0, 0.3771], ["In", "2b", 0, 0.5, 0.5], ["Ga", "4g", 0, 0.3152, 0], ["Ga", "8l", 0, 0.1879, 0.1887]], "relaxed_in": "r²SCAN", "starting_structure": "a calculated one from the Alexandria database"}, "ground_state": {"method": "r²SCAN", "program": "dft", "energy_above_hull_meV_per_atom": 47, "magnetic_order": "none"}, "notes_on_the_results": {"notes": ["By Löwdin's projections, Ga1's p orbital along the axis of Vzz holds 0.89 electrons, and the two across it 0.86 each on average; Ga2's p orbital along the axis of Vzz holds 0.86 electrons, and the two across it 0.72 each on average. These counts move charge from anions to cations, so they compare only between sites with like neighbours, and to about 0.03 electron. In our tests an imbalance of under 0.2 electron followed the gradient poorly.", "At Mg and In, a coarser mesh of k-points may change the gradient by up to a quarter, or by 0.04 × 10²¹ V/m² where it is small.", "Where the asymmetry is near 1, Vzz's sign and axis say little."]}, "run_times": {"this_property": ["r²SCAN single point with electric field gradients, 2 runs (9 atoms): 8 s (1,080 k-points) and 18 s (2,304 k-points) on 16 vCPUs (AMD EPYC).", "r²SCAN single point (9 atoms, 480 k-points): 28 s on 4 vCPUs (AMD EPYC).", "Together these used 8.8 vCPU-minutes."]}}